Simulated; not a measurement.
{"formula": "Ti2NbCo3", "space_group": "Imma", "property": "Bader charges", "method": {"name": "r²SCAN, with Bader's analysis of the density", "program": "our DFT code", "known_error": "In our tests on over 100 crystals, our DFT code's and VASP's mean charges of an element differed by 0.01 e in the median, and by about 0.3 e at most, in perchlorates, where our DFT code's match a calculation with all the electrons."}, "notes": ["A Bader charge is not an oxidation state: in a salt it's usually smaller, and in an alloy it also counts how the atoms share the space.", "Our own script averages the atoms' charges, and gives any maximum of the density on a bond between two like atoms of a non-metal or metalloid to those atoms.", "Electrons between the atoms, as in an electride, count as an atom's unless the density has a maximum there.", "The remaining notes are on the crystal's structure and ground state.", "r²SCAN puts the magnetic metals Cr, Fe and Co too low in energy beside many of their compounds, so one that has been made can seem unstable, most of all where that element is among its competing phases.", "r²SCAN can give a metal moments that are too large, or that the real one lacks, and can choose the wrong order."], "structure": {"cell": {"a": 4.26, "b": 6.068, "c": 12.791}, "sites": [["Ti", "4e", 0, 0.25, 0.1662], ["Ti", "4e", 0, 0.25, 0.5016], ["Nb", "4e", 0, 0.25, 0.8308], ["Co", "4a", 0, 0, 0], ["Co", "8h", 0, 0.0116, 0.3362]], "relaxed_in": "r²SCAN", "starting_structure": "a calculated one from the Alexandria database"}, "values": {"mean_charges_e": {"Ti": 1.33, "Nb": 0.75, "Co": -1.14}, "mean_basin_volumes_Å3": {"Ti": 9.9, "Nb": 14.8, "Co": 16.0}}, "ground_state": {"method": "r²SCAN", "program": "our DFT code", "energy_above_hull_meV_per_atom": 10, "magnetic_order": "ferromagnetic"}, "run_times": {"this_property": ["Our DFT code, r²SCAN single point with Bader charges (12 atoms, 540 k-points, spin-polarised): 41 s on 16 vCPUs (AMD EPYC)."]}}